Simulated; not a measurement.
{"material": "amorphous Sc₀.₆Ta₀.₄O₁.₉ on GaN", "family": "amorphous insulators on GaN and silicon carbide", "design": {"channel": "GaN", "host": "Sc", "guest": "Ta", "share": 0.4, "nitrogen": 0}, "what": "one cell of amorphous Sc₀.₆Ta₀.₄O₁.₉", "formula": "Sc22Ta14O68", "method": "Quenched from the melt with the learned potential PET-MAD, which also gave the vibrations, and relaxed with its cell in r²SCAN (our DFT code). The gap with vibrations is from one snapshot, so its difference from the gap at rest is noisy. A gap is at Γ. It passes over one filled level for every 20 anions, and up to as many empty ones that are spread over fewer than ten atoms. The optical permittivity is from r²SCAN in VASP.", "check_against_measurements": {"summary": "Barriers for holes were compared with 18 photoemission values from three groups, mostly of simple oxides on GaN. A change of insulator within one group's values was 0.63 eV off, against 1.03 eV for predicting no change, but among the metal oxides alone it was hardly better than predicting no change. Barriers for electrons failed the same check (1.6 eV off, no better than no change), and oxynitrides, the interface's own dipole and the other properties are unchecked.", "properties": {"barrier for holes": {"bar": "missed, with an error in a change of 0.63 eV, where 0.5 was allowed and predicting no change gives 1.03", "least_change_taken_as_resolved": "0.65 eV"}}, "failed": {"barrier for electrons": "an error in a change of 1.63 eV, against a bar of 0.50 and 1.60 for predicting no change"}}, "known_limit": "Against 12 measured cases on GaN and SiC, ten of this method's conduction edges were within about 0.8 eV, as often high as low. MgO's was about 3 eV too low, and that of an oxide of Al and Ti 1.5 eV too high. So a change in the barrier for electrons between insulators was no better than predicting none.", "caveats": ["By our own rule, a cell is partly crystallised if its cations' strongest Bragg peak is over half a perfect crystal's. Glassy ones have 0.15 to 0.4 of it, and some lie between.", "The hybrid's gaps of these glasses can miss those of real films by about 2 eV either way. Silica's is 9.9 eV against a measured 8.9 (Afanas'ev and Stesmans, 2000), and MgO's barriers on GaN are 2.3 eV for holes and 0.1 for electrons, against a measured 1.2 and 2.8 (Supardan and colleagues, 2019)."], "quench_ps": 14.1, "partly_crystallised": false, "density_g_cm3": 5.273, "optical_permittivity_zz": 3.9, "gap_ev": {"r2scan": 4.092, "hse06": 5.18, "dielectric_dependent_pbe0": 6.01, "dielectric_dependent_pbe0_with_vibrations": 5.592}, "cations": {"Sc": {"anions_around": 6.045, "median_bond_angstrom": 2.107}, "Ta": {"anions_around": 5.714, "median_bond_angstrom": 1.953}}, "largest_force_left_ev_angstrom": 0.041, "structure_from_learned_potential": {"lattice_angstrom": [[11.334, 0.0, 0.0], [0.0, 11.334, 0.0], [0.0, 0.0, 11.334]], "sites_fractional": [["Sc", 0.9907, 0.1796, 0.9598], ["O", 0.5841, 0.5989, 0.8714], ["O", 0.1244, 0.7805, 0.7463], ["Sc", 0.0483, 0.448, 0.9583], ["O", 0.5203, 0.937, 0.2215], ["O", 0.2476, 0.3917, 0.5522], ["O", 0.5093, 0.0325, 0.6883], ["Ta", 0.6532, 0.3421, 0.2744], ["O", 0.9721, 0.1168, 0.8043], ["O", 0.1194, 0.0405, 0.393], ["O", 0.3688, 0.5914, 0.2228], ["O", 0.3256, 0.8147, 0.1125], ["O", 0.3693, 0.6978, 0.8782], ["O", 0.8893, 0.8691, 0.9033], ["Ta", 0.5846, 0.0975, 0.56], ["Sc", 0.7339, 0.9882, 0.9387], ["Ta", 0.2954, 0.4868, 0.1294], ["O", 0.2864, 0.0699, 0.1554], ["Sc", 0.4656, 0.0575, 0.856], ["Ta", 0.4235, 0.5449, 0.8159], ["O", 0.6177, 0.1709, 0.232], ["Sc", 0.2173, 0.2323, 0.2018], ["Sc", 0.868, 0.0956, 0.6633], ["O", 0.9435, 0.4878, 0.3288], ["O", 0.7522, 0.9961, 0.7588], ["O", 0.7425, 0.4592, 0.7376], ["O", 0.7555, 0.9192, 0.1038], ["Ta", 0.9868, 0.3775, 0.2124], ["O", 0.5059, 0.5678, 0.6703], ["O", 0.0153, 0.1472, 0.5597], ["O", 0.8352, 0.3123, 0.1754], ["O", 0.1751, 0.4225, 0.2268], ["Sc", 0.9344, 0.9388, 0.1233], ["Sc", 0.4593, 0.8114, 0.9857], ["O", 0.55, 0.2614, 0.5751], ["Ta", 0.6791, 0.7282, 0.4508], ["O", 0.8832, 0.0189, 0.273], ["O", 0.3564, 0.3237, 0.1113], ["Ta", 0.144, 0.4681, 0.6475], ["Sc", 0.9117, 0.5738, 0.4857], ["O", 0.5243, 0.3689, 0.3664], ["Sc", 0.6009, 0.5576, 0.0654], ["Sc", 0.8986, 0.3659, 0.7434], ["Ta", 0.8856, 0.7046, 0.9588], ["Ta", 0.4676, 0.306, 0.9684], ["O", 0.7788, 0.697, 0.8125], ["Sc", 0.9602, 0.1255, 0.3846], ["O", 0.3661, 0.189, 0.9249], ["O", 0.339, 0.9529, 0.9338], ["Ta", 0.1653, 0.0674, 0.5819], ["Sc", 0.4446, 0.7642, 0.2516], ["Sc", 0.8428, 0.6035, 0.2056], ["Sc", 0.0591, 0.9471, 0.8313], ["O", 0.9021, 0.7163, 0.598], ["O", 0.4293, 0.4927, 0.996], ["O", 0.2567, 0.5419, 0.7598], ["O", 0.3102, 0.8394, 0.3473], ["O", 0.6649, 0.759, 0.6241], ["O", 0.5705, 0.9308, 0.9222], ["O", 0.541, 0.6875, 0.3838], ["O", 0.2945, 0.1578, 0.5586], ["O", 0.0503, 0.2387, 0.29], ["O", 0.7697, 0.6079, 0.029], ["O", 0.1819, 0.8971, 0.5431], ["O", 0.0743, 0.0327, 0.0125], ["O", 0.5427, 0.7133, 0.1049], ["O", 0.7253, 0.5545, 0.5406], ["Ta", 0.1562, 0.8799, 0.3541], ["O", 0.9667, 0.5076, 0.1041], ["O", 0.836, 0.1168, 0.0169], ["O", 0.6887, 0.5065, 0.2261], ["O", 0.926, 0.7508, 0.1146], ["O", 0.8142, 0.6763, 0.3637], ["O", 0.8007, 0.2592, 0.6536], ["O", 0.6934, 0.8784, 0.396], ["O", 0.7445, 0.0717, 0.5247], ["O", 0.131, 0.8298, 0.962], ["O", 0.6042, 0.363, 0.0792], ["O", 0.4593, 0.3777, 0.8154], ["O", 0.7571, 0.32, 0.4026], ["O", 0.3328, 0.2215, 0.3279], ["O", 0.5959, 0.189, 0.9322], ["Sc", 0.7482, 0.269, 0.0161], ["Sc", 0.6952, 0.3677, 0.5608], ["O", 0.0045, 0.6145, 0.887], ["O", 0.0811, 0.3859, 0.7872], ["O", 0.9764, 0.4435, 0.5956], ["O", 0.0506, 0.7666, 0.4144], ["Sc", 0.6937, 0.9868, 0.2523], ["O", 0.0801, 0.3018, 0.0633], ["Sc", 0.1882, 0.6863, 0.8831], ["Sc", 0.3821, 0.2913, 0.4755], ["Ta", 0.0602, 0.7807, 0.5941], ["Sc", 0.4476, 0.0902, 0.2601], ["O", 0.1167, 0.6178, 0.5737], ["O", 0.4968, 0.0674, 0.4294], ["O", 0.8851, 0.3389, 0.9214], ["O", 0.9656, 0.9225, 0.657], ["Sc", 0.8088, 0.8404, 0.7091], ["O", 0.1967, 0.5462, 0.0072], ["O", 0.1075, 0.8951, 0.1958], ["Ta", 0.6687, 0.6047, 0.7172], ["Ta", 0.2288, 0.9387, 0.0592], ["O", 0.1815, 0.0347, 0.7395]]}, "structure_after_r2scan": {"lattice_angstrom": [[11.018, 0.195, 0.172], [0.195, 11.614, 0.114], [0.172, 0.114, 11.353]], "sites_fractional": [["Sc", 0.0059, 0.1822, 0.9452], ["O", 0.5719, 0.6163, 0.8722], ["O", 0.1239, 0.7618, 0.7483], ["Sc", 0.032, 0.4414, 0.972], ["O", 0.5222, 0.9704, 0.236], ["O", 0.2326, 0.3718, 0.555], ["O", 0.5426, 0.0635, 0.6627], ["Ta", 0.6478, 0.3509, 0.2825], ["O", 0.9514, 0.1845, 0.7827], ["O", 0.1134, 0.0224, 0.3938], ["O", 0.4078, 0.5547, 0.184], ["O", 0.3471, 0.8231, 0.1026], ["O", 0.3598, 0.6804, 0.8759], ["O", 0.8922, 0.8711, 0.9085], ["Ta", 0.6167, 0.1557, 0.552], ["Sc", 0.7158, 0.0145, 0.9421], ["Ta", 0.3052, 0.4563, 0.1223], ["O", 0.2848, 0.0658, 0.1265], ["Sc", 0.4397, 0.0372, 0.8129], ["Ta", 0.4251, 0.5329, 0.8127], ["O", 0.6511, 0.1849, 0.2188], ["Sc", 0.2057, 0.2115, 0.1904], ["Sc", 0.867, 0.1081, 0.6594], ["O", 0.9452, 0.4782, 0.3571], ["O", 0.7634, 0.0105, 0.7642], ["O", 0.7495, 0.4758, 0.7507], ["O", 0.7437, 0.9386, 0.104], ["Ta", 0.9941, 0.3791, 0.2396], ["O", 0.5205, 0.5528, 0.6686], ["O", 0.0195, 0.1427, 0.555], ["O", 0.8352, 0.3209, 0.2088], ["O", 0.1814, 0.4046, 0.2326], ["Sc", 0.9291, 0.9448, 0.1064], ["Sc", 0.4667, 0.7967, 0.9607], ["O", 0.5146, 0.2952, 0.5737], ["Ta", 0.6845, 0.7424, 0.4595], ["O", 0.8904, 0.0175, 0.2624], ["O", 0.3682, 0.2946, 0.0993], ["Ta", 0.134, 0.4552, 0.6546], ["Sc", 0.9099, 0.5713, 0.5048], ["O", 0.4852, 0.3415, 0.3216], ["Sc", 0.5824, 0.5577, 0.0817], ["Sc", 0.8851, 0.3477, 0.7579], ["Ta", 0.875, 0.7088, 0.9689], ["Ta", 0.4936, 0.2933, 0.9541], ["O", 0.7735, 0.7132, 0.8236], ["Sc", 0.9488, 0.1136, 0.3877], ["O", 0.3976, 0.182, 0.8923], ["O", 0.3243, 0.933, 0.9033], ["Ta", 0.1635, 0.0499, 0.5752], ["Sc", 0.4694, 0.8055, 0.2403], ["Sc", 0.8349, 0.6044, 0.2121], ["Sc", 0.0703, 0.9157, 0.8332], ["O", 0.8921, 0.7281, 0.5992], ["O", 0.4212, 0.4652, 0.9753], ["O", 0.2619, 0.5225, 0.7566], ["O", 0.3112, 0.825, 0.3366], ["O", 0.6557, 0.7713, 0.6348], ["O", 0.5615, 0.9339, 0.898], ["O", 0.5509, 0.7152, 0.3784], ["O", 0.2982, 0.132, 0.554], ["O", 0.0459, 0.2281, 0.2963], ["O", 0.7627, 0.6077, 0.0386], ["O", 0.1861, 0.881, 0.5419], ["O", 0.0807, 0.0228, 0.984], ["O", 0.5558, 0.7282, 0.097], ["O", 0.724, 0.5722, 0.5547], ["Ta", 0.1536, 0.8688, 0.347], ["O", 0.9659, 0.5032, 0.1275], ["O", 0.8605, 0.1106, 0.0186], ["O", 0.6745, 0.5108, 0.2364], ["O", 0.9104, 0.7528, 0.1231], ["O", 0.8173, 0.6734, 0.3718], ["O", 0.7443, 0.2569, 0.6585], ["O", 0.7107, 0.8893, 0.408], ["O", 0.7806, 0.1002, 0.4952], ["O", 0.1323, 0.8101, 0.97], ["O", 0.6104, 0.3698, 0.0729], ["O", 0.5143, 0.3757, 0.8084], ["O", 0.7028, 0.3438, 0.4345], ["O", 0.3104, 0.1929, 0.324], ["O", 0.6293, 0.1809, 0.9549], ["Sc", 0.761, 0.2584, 0.0553], ["Sc", 0.6492, 0.4033, 0.603], ["O", 0.9957, 0.6105, 0.9045], ["O", 0.074, 0.3877, 0.8014], ["O", 0.9656, 0.4305, 0.609], ["O", 0.0536, 0.7573, 0.4176], ["Sc", 0.7036, 0.0016, 0.2645], ["O", 0.0805, 0.2913, 0.066], ["Sc", 0.1797, 0.6665, 0.893], ["Sc", 0.3668, 0.2719, 0.4663], ["Ta", 0.0596, 0.7738, 0.5952], ["Sc", 0.4657, 0.1345, 0.2505], ["O", 0.0987, 0.605, 0.583], ["O", 0.5296, 0.1254, 0.4201], ["O", 0.8805, 0.3409, 0.9413], ["O", 0.9716, 0.9198, 0.6619], ["Sc", 0.8038, 0.8536, 0.7173], ["O", 0.1942, 0.5259, 0.0152], ["O", 0.1106, 0.8938, 0.1877], ["Ta", 0.6738, 0.6213, 0.7272], ["Ta", 0.2323, 0.9345, 0.0497], ["O", 0.171, 0.0283, 0.737]]}, "run_times": ["r²SCAN and HSE06 on the channel's crystal in our DFT code (4 atoms): 11 s on 16 vCPUs (Intel Xeon).", "melt, quench and vibrations of the glass with PET-MAD, 6 runs (104 atoms): 848 to 2,731 s each on 4 vCPUs (AMD EPYC, Intel Xeon).", "r²SCAN relaxation of the glass in our DFT code, 6 runs (104 atoms): 116 to 658 s each on 16 vCPUs (AMD EPYC, Intel Xeon).", "levels of the glass in our DFT code, once with HSE06 and twice with dielectric-dependent PBE0, 6 runs (104 atoms): 251 to 586 s each on 16 vCPUs (AMD EPYC, Intel Xeon).", "melt and quench of the insulator on the channel with PET-MAD, 10 runs (287 atoms): 589 to 1,990 s each on 16 vCPUs (AMD EPYC, Intel Xeon).", "r²SCAN relaxation of the stack in our DFT code, 10 runs (377 atoms): 336 to 905 s each on 16 vCPUs (AMD EPYC, Intel Xeon)."]}